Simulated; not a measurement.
{"formula": "BaLaAgTe3", "space_group": "P2_1/m", "property": "band gap under pressure", "method": {"name": "r²SCAN+rVV10, from cells of slightly less and more volume with the shape and atoms relaxed, at 0 K", "program": "dft", "known_error": "In our tests of r²SCAN on nine mostly stiff crystals without moments, the gap's dE/d ln V was on average 1.0 eV from the measured one and its dE/dP 7 meV per GPa, though a soft crystal's error per GPa can be many times that."}, "notes": ["The slopes leave out spin–orbit coupling, which can change them.", "The remaining notes are on the crystal's structure and ground state.", "r²SCAN+rVV10 puts Cu's and Ag's filled d levels too high, so such a compound's gap is typically 0.6 to 1.1 eV too narrow, and can close.", "With spin–orbit coupling a gap in r²SCAN+rVV10 is usually too narrow, so it needn't be nearer the real one than the gap without."], "caution": "The crystal's structure or ground state is in some doubt; see the notes after the results.", "structure": {"cell": {"a": 9.491, "b": 4.591, "c": 10.1, "beta": 103.83}, "sites": [["Ag", "2e", 0.0801, 0.25, 0.0812], ["Ba", "2e", 0.1893, 0.25, 0.7419], ["La", "2e", 0.6763, 0.25, 0.6649], ["Te", "2e", 0.0978, 0.25, 0.3683], ["Te", "2e", 0.5616, 0.25, 0.3337], ["Te", "2e", 0.766, 0.25, 0.9876]], "relaxed_in": "r²SCAN+rVV10", "starting_structure": "a calculated one from the Open Quantum Materials Database"}, "values": {"gap_slope_with_pressure_meV_per_GPa": -54.6, "gap_slope_with_log_volume_eV": 1.86, "least_direct_gap_slope_with_log_volume_eV": 1.13, "hydrostatic_bulk_modulus_GPa": 34.1}, "ground_state": {"method": "r²SCAN+rVV10", "program": "dft", "energy_above_hull_meV_per_atom": 24, "band_gap_eV": 1.03, "band_gap_with_spin_orbit_eV": 0.91, "magnetic_order": "none"}, "notes_on_the_results": {"notes": ["With 2% less and more volume (steps of 0.02 in ln V), and the shape and atoms relaxed, the pressure changes by +0.71 and −0.66 GPa, which is a bulk modulus of 34.1 GPa. Each 1% of volume changes a by 0.48%, b by 0.21% and c by 0.29%, and the angles too.", "The r²SCAN+rVV10 gap changes by −39 meV when squeezed and by +36 meV when stretched, so dE/d ln V is 1.86 eV and dE/dP is −54.6 meV per GPa.", "The least direct gap changes by −24 meV when squeezed and by +22 meV when stretched, so its dE/d ln V is 1.13 eV and its dE/dP is −33.1 meV per GPa.", "The remaining notes are on the crystal's structure and ground state.", "The crystal's relaxation moved far from the starting structure.", "The crystal lies 24 meV per atom above another structure of this formula, one built by analogy with a form of BaYAgTe₃, in space group Cmcm."]}, "run_times": {"this_property": ["r²SCAN+rVV10 relaxation in a fixed cell, 9 runs (12 atoms, 90 k-points): from 9 s (2 steps) to 46 s (5 steps) on 16 vCPUs, summing to 2.6 min.", "r²SCAN+rVV10 single point with band energies, 3 runs (12 atoms, bands at 33 k-points): from 6 s to 15 s (both of those: 30 k-points) on 16 vCPUs (AMD EPYC), summing to 27 s.", "Together these used 49 vCPU-minutes."]}}